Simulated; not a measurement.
{"formula": "Ni4Zn", "space_group": "I4/m", "property": "magnetocrystalline anisotropy and orbital moments", "method": {"name": "r²SCAN with spin–orbit coupling, in the projected form, by second variation, summed by tetrahedra, without the spins' canting", "program": "dft", "known_error": "On 20 ferromagnetic metals in our tests, given their measured structures and orders, it had the measured easy direction for 16 and the anisotropy constant within a factor of two for 10, but another order can reverse its sign. r²SCAN has no unique form for spins that can tilt. On 60 random magnets with small cells, in the DFT code but with smearing, older PAW data and coarser k-meshes, the spin–orbit part in its multicollinear form, which we trust less, differed from the projected form's by a median of 21%, and had the other sign for 6."}, "notes": ["The anisotropy is for 0 K, and includes the dipolar energy. We haven't tested the orbital moments against measurements.", "The remaining notes are on the crystal's structure and ground state.", "r²SCAN can give a metal moments that are too large, or that the real one lacks, and can choose the wrong order."], "structure": {"cell": {"a": 5.567, "c": 3.522}, "sites": [["Ni", "8h", 0.1964, 0.4008, 0], ["Zn", "2a", 0, 0, 0]], "relaxed_in": "r²SCAN", "starting_structure": "a calculated one from the Alexandria database"}, "values": {"anisotropy_constant_MJ_per_m3": -0.14, "anisotropy_energy_meV_per_magnetic_atom": -0.012, "easy_plane_at_right_angles_to": "c", "direction_is_clear_of_the_k_point_error": true, "field_that_turns_it_out_of_the_plane_T": 0.78, "spin_magnetisation_T": 0.46, "orbital_moments_μB": {"spins along c": {"Ni": 0.039}, "spins along a": {"Ni": 0.041}}}, "ground_state": {"method": "r²SCAN", "program": "dft", "energy_above_hull_meV_per_atom": 19, "magnetic_order": "ferromagnetic"}, "notes_on_the_results": {"notes": ["Spin–orbit coupling is added to the collinear state by second variation. In r²SCAN the spin moments within atomic spheres are Ni 0.60, Zn −0.03 μB.", "The spins lie in the plane at right angles to c. Along c they cost 0.0122 meV per magnetic atom more, so K = −0.143 MJ/m³, to within about 0.018 from the k-points and how they are summed.", "In meV per magnetic atom, the energy along a less that along c is made of −0.0118 from spin–orbit coupling in second variation with smearing, −0.0007 from removing the smearing and +0.0002 from the dipolar fields between the atoms (without a sample's shape). Half the change in each element's spin–orbit energy is Ni −0.0135, Zn +0.0014. That splits what two elements cause together equally between them, and would add up to the first part if second order were exact.", "Orbital moments are means over a site's atoms, projected on orthogonalised (Löwdin) atomic orbitals, in second variation, and positive where parallel to the atom's spin.", "As a magnet it has no easy axis, and so no magnetic hardness.", "The dipolar part is summed over the spin density of the run without spin–orbit coupling. It leaves out each atom's field on itself, taking an atom to be all the points that lie nearest to it.", "In its projected form, r²SCAN sees the spin density only along the direction that is being tested, so a tilt of the spins away from that direction has no exchange field. Symmetry lets the spins cant when they lie along some of these directions. The projected form leaves out the energy of that canting, which can exceed the whole anisotropy, and reverse its sign.", "The finest k-mesh has 9,720 points. The directions' energies are summed on it by tetrahedra, which have no smearing but converge more slowly with the k-mesh. The density, the spin and orbital moments and the elements' shares have a Gaussian smearing of 0.1 eV. The PAW data and the cutoff, of 528 eV, are the defaults of the DFT code."]}, "run_times": {"this_property": ["r²SCAN single point (5 atoms, 1,215 k-points, spin-polarised): 30 s on 4 vCPUs (Intel Xeon).", "NumPy and SciPy, dipolar sum over the spin density: 3 s on 4 vCPUs (Intel Xeon).", "r²SCAN single point with force-theorem magnetic anisotropy, continued from the converged state (5 atoms, 1,215 k-points, 9,720-point k-mesh for the non-self-consistent bands, spin-polarised): 5.8 min on 4 vCPUs (Intel Xeon).", "Together these used 26 vCPU-minutes."]}}